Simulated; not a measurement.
{"formula": "Gd6OsO12", "space_group": "R-3", "property": "lattice thermal conductivity", "of": {"temperature_K": 600}, "method": {"name": "the phonons' Boltzmann equation with three-phonon, four-phonon and isotope scattering but none by spins, and wave-like tunnelling between branches, on forces from r²SCAN", "program": "The DFT code, phono3py 4.13 and FourPhonon 1.3, with our own scripts for the force constants", "known_error": "Our test against measurement left out runs that failed such a check."}, "notes": ["The crystal is taken as perfectly ordered, and any mixing of its elements on one kind of site, as in a solid solution, would usually lower the conductivity, and greatly if their masses differ widely.", "Wavevectors q are in the reciprocal axes of the conventional cell.", "The values leave out spin–orbit coupling.", "The remaining notes are on the crystal's structure and ground state.", "The magnetic orders were compared without spin–orbit coupling, which is strong on Os, and can change which is lowest.", "r²SCAN can choose the wrong magnetic order, or give one to a crystal that really has none."], "caution": "Some of these results are doubtful; see the notes after them.", "structure": {"cell": {"a": 9.894, "c": 9.461}, "sites": [["Gd", "18f", 0.0445, 0.2556, 0.6452], ["Os", "3a", 0, 0, 0], ["O", "18f", 0.0343, 0.2246, 0.4017], ["O", "18f", 0.0405, 0.1826, 0.8906]], "relaxed_in": "r²SCAN", "starting_structure": "a guess, made by putting other elements into another crystal's structure, and relaxing or resizing it with learned potentials"}, "values": {"conductivity_W_per_m_K": null}, "ground_state": {"method": "r²SCAN", "program": "dft", "energy_above_hull_meV_per_atom": 0, "magnetic_order": "ferrimagnetic", "kind_of_order_is_decided_in_this_method": false}, "notes_on_the_results": {"notes": ["The conductivity isn't settled, since the fitted force constants miss the cubic forces by 25.2%, where the limit is 25%. That is a failure of the fit, which in a magnet or a metal can come of the electrons changing their state as the atoms move.", "Its phonons' widths are on average 10.9% of their frequencies, where we trust this perturbation theory only up to 8%. The solution itself came to 1.39 W/(m K), as a mean over directions. That and the figures below may be far off, and count as no values. In our tests, crystals that were too anharmonic mostly came out at 0.4 to 0.9 times their measured conductivities, but CuI at 4 times. The force constants were fitted to the forces in 74 randomly displaced supercells, without the long-range forces of Born charges, for which the crystal's gap in r²SCAN is too narrow.", "By direction, the solution came to 1.37 W/(m K) in the plane of a and b, and 1.43 along c.", "The forces are those of the ferrimagnetic state that was calculated, at 0 K. Its spins then have less symmetry than the crystal, so the fit averages the force constants over their domains, and misses the harmonic forces by 5.4%. Heat that the spins carry is left out, and so is their scattering of phonons. That scattering would lower the lattice's part, above all where the spins are disordered. In our test at 300 K, MnF₂, MnO and MnTe, and NiO and Fe₂O₃ with a U, came out at 0.7 to 1.4 times their measured conductivities, but Cr₂O₃ at 3.4 times.", "The heat capacity is 2.79 MJ/(m³ K). In displacements as large as classical thermal motion's, the cubic forces are 22% of the harmonic ones. The strongest bonds set that figure, which says little of a loosely held atom. Over all the modes, most of which carry little heat, the phonons' widths are on average 10.9% of their frequencies. Four-phonon collisions make 28% of the scattering of those that carry the heat.", "Half of the heat is carried by phonons below 55 cm⁻¹, and nine tenths below 344, in a spectrum that reaches 706. Half is carried by free paths of over 5.4 nm, in modes that hold 0.83% of the heat capacity. Half is carried by phonons that are faster than 2.5 km/s, and half by those that live longer than 1.9 ps. These medians follow whichever modes still carry the heat, so more scattering can raise them.", "By frequency, in steps of 50 cm⁻¹ from zero, the shares of the heat are 43, 31, 9, 3, 1, 2, 2, 2 and 3%, with 4% above 450. By branch, counted from the lowest at each wavevector, the first 6 carry 14, 36, 18, 2, 1 and 1%, and the other 51 together 27%.", "These are the 8 modes with the largest shares of the heat on this mesh of 375 wavevectors, each with its number of equivalent wavevectors, its frequency, speed and lifetime, and their joint share: branch 2 at q = (1/5, 0, 0), ×6, 21 cm⁻¹, 2.8 km/s, 12 ps, 6.7%; branch 3 at q = (1/5, 0, 0), ×6, 39 cm⁻¹, 4.8 km/s, 3.2 ps, 5.2%; branch 2 at q = (1/5, 0, 1/5), ×6, 31 cm⁻¹, 2.8 km/s, 8.7 ps, 4.2%; branch 3 at q = (0, 0, 1/5), ×2, 39 cm⁻¹, 5.3 km/s, 5.3 ps, 3.4%; branch 3 at q = (0, 1/5, 1/5), ×6, 53 cm⁻¹, 4.8 km/s, 2.2 ps, 3.0%; branch 2 at q = (0, 1/5, 1/5), ×6, 29 cm⁻¹, 2.7 km/s, 5.6 ps, 2.5%; branch 2 at q = (1/5, 1/5, 0), ×6, 37 cm⁻¹, 2.7 km/s, 5.4 ps, 2.1%; branch 3 at q = (1/5, 0, 1/5), ×6, 52 cm⁻¹, 4.4 km/s, 1.7 ps, 2.0%. The modes nearest Γ also stand for the longer waves that the mesh misses, so their shares, and those of the lowest frequencies, depend on the mesh. The four-phonon rates are sampled at random, so the lifetime and share of a mode that is scattered mostly that way can be far off.", "It would be 21% higher without four-phonon scattering, the same with one isotope of each element, and the same by relaxation times, which treat every collision as resisting the flow. Tunnelling between modes gives 53% of it, or 0.73 W/(m K), which is left out of the shares of the heat above. Our own correction for the longest sound waves, which phono3py's mesh samples poorly, gives 6% of the conductivity. In grains of 100 nm, whose walls scatter every phonon, it is 1.33 W/(m K), or 96% as much. That includes 0.73 W/(m K) of tunnelling, which was calculated again with the walls' scattering added to the modes' widths. Of the heat in those grains, tunnelling aside, half is carried below 57 cm⁻¹ and nine tenths below 366, and the lowest three branches carry 66%. With tunnelling, the conductivity within such a grain is 1.31 W/(m K) along a, 1.31 along b and 1.36 along c. Tunnelling isn't calculated again for the mean values without four-phonon scattering and with one isotope of each element, but is held at 0.73 W/(m K).", "By the fitted force constants, the lowest optical mode at Γ is 74 cm⁻¹, with 88% of its kinetic energy on Gd and 12% on O; and the lowest mode of the waves that double the cell, at q = (0, 1/2, 1), is 54 cm⁻¹, with 86% of its kinetic energy on Gd and 14% on O. A mode can be low because its atoms are heavy, so these shares needn't show which atom is held most loosely.", "At 600 K its phonons are strongly damped. Heat then also shifts their frequencies, which is left out, and can change the value by a third or more.", "A separate calculation of its harmonic spectrum, by frozen waves, found no imaginary mode at its own wavevectors.", "The remaining notes are on the crystal's structure and ground state.", "The magnetic order is undecided, since the lowest states are too close to rank with confidence.", "The gap depends on the order: in r²SCAN and on the same k-points, another state, with opposed spins and no net moment, has a gap that is 0.10 eV wider.", "In its magnetic order, a distortion strains the crystal by up to 0.7% and shifts atoms by up to 0.04 Å, which is averaged out in the structure that is given.", "Without a U, the gap in r²SCAN of a compound with moments on an open d shell can be several times too narrow."]}, "run_times": {"this_property": ["Drawing of randomly displaced supercells: 2 s on 4 vCPUs (AMD EPYC).", "r²SCAN single point, 78 runs (spin-polarised): from 56 s (57 atoms, 18 k-points) to 13 min (95 atoms, 36 k-points) on 16 vCPUs (Intel Xeon), summing to 5.8 h.", "phono3py and FourPhonon, phonon Boltzmann transport with three-phonon scattering and randomly sampled four-phonon processes, after a fit of force constants to given forces (19 atoms, 375 three-phonon q-points): 3.9 min on 16 vCPUs (AMD EPYC).", "Together these used 94 vCPU-hours."]}}